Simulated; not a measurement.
{"formula": "IrTe2Br", "space_group": "R3m", "property": "electric field gradients and quadrupole couplings", "method": {"name": "r²SCAN+rVV10", "program": "dft", "known_error": "These runs use's own PAW data, which differ from the ground state's."}, "notes": ["The gradients are for atoms at rest. Vzz is the tensor's principal value of largest size. A coupling is the size of eQVzz/h, for the isotope's tabulated quadrupole moment Q (Stone, IAEA, INDC(NDS)-0833, 2021). A site's number counts its element's sites in the structure's order.", "Spin–orbit coupling is left out, which can move the gradients at and beside Ir and Te. In our tests it moved some heavy elements' by next to nothing, and Bi's in Bi₂Se₃ by over half.", "The remaining notes are on the crystal's structure and ground state.", "With spin–orbit coupling a gap in r²SCAN+rVV10 is usually too narrow, so it needn't be nearer the real one than the gap without."], "caution": "The crystal's structure or ground state is in some doubt; see the notes after the results.", "values": {"sites": {"Ir": {"Vzz_1e21_V_per_m2": 18.3, "asymmetry": 0.0, "Vzz_axis": "along c", "isotope": "191Ir", "quadrupole_coupling_size_MHz": 362, "highest_NQR_line_MHz": 181}, "Te1": {"Vzz_1e21_V_per_m2": 60.6, "asymmetry": 0.0}, "Te2": {"Vzz_1e21_V_per_m2": -10.1, "asymmetry": 0.0}, "Br": {"Vzz_1e21_V_per_m2": 64.1, "asymmetry": 0.0, "isotope": "79Br", "quadrupole_coupling_size_MHz": 479, "highest_NQR_line_MHz": 239}}}, "structure": {"cell": {"a": 4.047, "c": 25.464}, "sites": [["Ir", "3a", 0, 0, 0], ["Te", "3a", 0, 0, 0.3767], ["Te", "3a", 0, 0, 0.611], ["Br", "3a", 0, 0, 0.4771]], "relaxed_in": "r²SCAN+rVV10", "starting_structure": "a calculated one from the Alexandria database"}, "ground_state": {"method": "r²SCAN+rVV10", "program": "dft", "energy_above_hull_meV_per_atom": 81, "magnetic_order": "none"}, "notes_on_the_results": {"notes": ["By Löwdin's projections in the DFT code, Ir's d orbitals hold 8.12 electrons, and dxy + dx²−y² − (dxz + dyz)/2 − dz² is +0.01, with z along the axis of Vzz. These counts move charge from anions to cations, so they compare only between sites with like neighbours, and to about 0.03 electron. A positive imbalance makes Vzz more positive, but uneven p orbitals, which aren't counted, often outweigh it.", "The gradient at Ir is less sure than the known error says.", "The remaining notes are on the crystal's structure and ground state.", "In r²SCAN+rVV10, a gap as narrow as this crystal's is often half the real one, or less."]}, "run_times": {"this_property": ["r²SCAN+rVV10 single point with electric field gradients (4 atoms, 392 k-points): 23 s on 4 vCPUs (Intel Xeon).", "r²SCAN+rVV10 single point (4 atoms, 392 k-points): 22 s on 4 vCPUs (Intel Xeon).", "Together these used 3.0 vCPU-minutes."]}}